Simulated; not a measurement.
{"formula": "AlNbO4", "space_group": "C2/m", "property": "point defect", "of": {"defect": "Cl on O's site", "site": ["O", "4i", 0.3651, 0, 0.8056]}, "method": {"name": "r²SCAN supercell at one k-point, searched from several starting structures in PBEsol, relaxed in VASP, given its energies by single points in our DFT code, corrected for its size, and set against HSE06's band edges", "program": "VASP 6.6.1 for the supercells' structures, with our DFT code for their energies, our DFT code for the band edges and the permittivity, and pydefect 0.10.1 for the correction", "known_error": "Twenty donors' levels were 0.15 eV from measured ones on average, but the seven deeper than 0.1 eV were 0.4 off and the worst 1.4; formation energies were 0.5 eV off for Schottky and Frenkel pairs, nearly all in halides, and a like calculation of neutral oxygen vacancies was 0.8 eV off. All those tests but the oxygen vacancies' had VASP's energies for the supercells, and not our DFT code's. The cells weren't relaxed again in our DFT code, which would usually change the energies only slightly. A capture's relaxation and emission peak are more sensitive to that."}, "notes": ["Only the nearest neighbours are listed, so longer bonds may be left out. In such a compound of Nb, HSE06's gap may be too wide as well as too narrow, and the levels' depths err with it. The edges' error also passes into the formation energies of charged states, and of those with a shallow or localised carrier.", "The remaining notes are on the crystal's structure and ground state.", "A crystal with this formula and space group has been made, but this one began from another, predicted structure, and needn't have the same arrangement of atoms.", "In a wide-gap oxide of Ti, V, Nb, Ta, Mo or W, the gap in r²SCAN is typically 0 to 15% below the measured edge of absorption, by our tests."], "caution": "Some of these results are doubtful; see the notes after them.", "structure": {"cell": {"a": 11.828, "b": 3.769, "c": 6.611, "beta": 105.91}, "sites": [["Al", "4i", 0.0994, 0, 0.1814], ["Nb", "4i", 0.1905, 0, 0.7521], ["O", "4i", 0.0624, 0, 0.8778], ["O", "4i", 0.1291, 0, 0.4748], ["O", "4i", 0.2659, 0, 0.1721], ["O", "4i", 0.3651, 0, 0.8056]], "relaxed_in": "r²SCAN", "starting_structure": "a calculated one from the Materials Project"}, "values": {"host_band_gap_eV": 4.67, "stable_charges": [1, 0], "further_charges_may_be_stable": true, "transition_levels": [{"charges": "+1/0", "above_valence_band_eV": 3.67, "below_conduction_band_eV": 1.01, "kind": "electron localised at the defect"}], "formation_energy_with_fermi_level_at_valence_band_top_eV": {"+1": -2.13, "0": 1.54}, "formation_energy_with_fermi_level_in_mid_gap_eV": 0.21, "growth_for_these_energies": {"favours_the_defect": "most", "chemical_potentials_from_elements_at_0_K_eV": {"Cl": -1.6, "O": -3.2}, "in_equilibrium_with": ["the phases into which the crystal would decompose, in its place", "solid Nb₂O₅ from the Materials Project", "solid Nb₁₂O₂₉ from the Materials Project", "solid Nb₃O₇Cl from the Materials Project"]}, "unpaired_electrons": {"+1": 0, "0": 1}, "capture_of_a_carrier": {"charge_before": 0, "captures": "hole", "zero_phonon_line_eV": 3.67, "relaxation_energy_eV": 0.93, "mean_phonon_energy_meV": 86, "huang_rhys_factor": 10.8, "classical_barrier_to_nonradiative_capture_eV": 2.01, "emission_peak_if_radiative_eV": 2.73, "emission_width_at_300_K_eV": 0.69}}, "ground_state": {"method": "r²SCAN", "program": "our DFT code", "energy_above_hull_meV_per_atom": 51, "magnetic_order": "none"}, "notes_on_the_results": {"notes": ["Charges from +1 to −1 were calculated, in a supercell of 96 atoms whose images lie 10.0 Å apart. There, at one mean-value k-point, away from Γ, VASP relaxed twelve defect structures with PBEsol, and then, with r²SCAN, the best at each charge that the defect held. A relaxation stops, often at its first step in the second functional, once it is predicted to gain under 4 meV more in the first or 8 meV in the second, and that gain is counted. One that runs out of steps may have up to 50 meV left. The size correction (after Kumagai and Oba) uses a static permittivity of 8.0 to 14.4 by axis. Of three sites it is on the one that is lowest at a charge of +1, by 0.81 and 2.51 eV in PBEsol. Its other charges were started only there, and on another site its levels may differ. Of the four sites that O has, only three were calculated.", "Aligned by the mean electrostatic potential, HSE06's valence-band top lies 0.77 eV below r²SCAN's, and its conduction-band bottom 0.38 eV above r²SCAN's, whose gap is 3.52 eV with the supercell's settings. Unless it is said below, a deep level stays put while those edges move, so its depth changes by that edge's shift.", "The formation energies and levels are from single points in our DFT code with r²SCAN, at the same k-point, on the structures that VASP relaxed: the perfect cell's and the defect's at a charge of +1, and also as the trapped electron distorts it. The elements' energies are our DFT code's too, as the chemical potentials are. The structures, the spins, the orbitals that decide which states count and the relaxation that follows a capture are VASP's. So are r²SCAN's own gap and band edges above, and the energy by which the perfect crystal traps a carrier, which therefore compares only roughly with the energies here.", "At the level (+1/0) the electron is localised on a single Nb (one with 1 Cl and 5 O neighbours). Its energy is taken from the orbital that it fills, in the distorted cell with that orbital empty, since r²SCAN would spread it out, and moves with the conduction-band bottom from r²SCAN to HSE06. It isn't known whether the defect can turn negative, since no starting structure put a second electron into the first one's distortion.", "At a charge of +1, it has 2 Al at 2.31 Å, 1 Nb at 2.54 Å and 6 O at 2.67 to 2.80 Å, where O had 2 Al at 1.93 Å, 1 Nb at 2.00 Å and 6 O at 2.47 to 2.93 Å, and lies 0.6 Å off the site. At a charge of 0 the defect has the localised electron. 77% of its orbital is on one Nb, with 9% on one O nearby. The Nb's 5 bonds to O, of 1.78 to 2.45 Å, lengthen by between 0.00 and 0.12 Å, and its bond to Cl, of 2.54 Å, shortens by 0.02 Å.", "These energies put the crystal 24 meV per atom above its competing phases of other formulas, which is within the functional's error, so it is taken as level with them, which narrows the chemical potentials' range or fixes them.", "At a charge of 0 the defect can capture a hole from the valence-band top, which frees 3.67 eV. The atoms then move, by 1.4 amu^½ Å in mass-weighted distance, and give 0.93 eV to phonons, so the emission peaks at 2.73 eV. Of that relaxation, 0.31 eV is the correction for the cell's size, mostly for the ions' polarisation beyond it. The motion and its forces are only those within the cell. By the forces that set off that motion, the phonons' mean energy is 86 meV, and so the Huang–Rhys factor is 11. That makes the band 0.67 eV wide at half its height in the cold, and 0.69 eV at 300 K. The two states' parabolas cross 2.0 eV up, which is the classical barrier to capture without light. Any error in HSE06's gap passes into these energies. Stiff modes rule the phonons' mean energy, so the Huang–Rhys factor is a lower bound. The hole is taken from its band's edge, though by this method it first traps itself in this crystal, by 0.95 eV, which would lower the zero-phonon line by as much. In our tests in GaN, this method's emission peaks were 0.15 to 0.9 eV too low.", "At a charge of −1 the extra electrons spread widely from each of the search's usual starting structures that settled in PBEsol, whose conduction band lies too low. So four distorted starting structures were relaxed again at a k-point where that band lies 0.21 eV higher. None gave a settled structure with those electrons localised in the gap. A DX centre isn't ruled out.", "By this method an electron also traps itself in the perfect crystal, by 0.42 eV, so no more than the rest of its depth binds it to the defect.", "Cl₂ and O₂ are taken as no richer than at 1000 K and 1 bar, and all else is at 0 K. With the Fermi level less than 2.13 eV above the valence-band top its energy is below zero, so it would form until it had pushed the Fermi level back. The supercell's shape and volume were held, and the strain around this Cl reaches its images, so the formation energies may be too high or too low.", "The remaining notes are on the crystal's structure and ground state.", "The crystal lies 51 meV per atom above another structure of this formula, one from the Materials Project in space group C2/m too but with its atoms arranged differently."]}, "run_times": {"this_property": ["Our DFT code, r²SCAN single point (12 atoms, 72 k-points): 9 s on 4 vCPUs (AMD EPYC).", "Our DFT code, HSE06 single point with band energies (12 atoms, 36 k-points, bands at 4 k-points): 29 s on 16 vCPUs (AMD EPYC).", "Our DFT code, r²SCAN single point with band energies (12 atoms, 128 k-points, bands at 4 k-points): 12 s on 4 vCPUs (AMD EPYC).", "Our DFT code, r²SCAN DFPT Γ-point phonons, permittivity and Born charges with their ground state (12 atoms, 72 k-points, further k-points of its own for the field's response): 18 s on 16 vCPUs (AMD EPYC).", "pydefect, finite-size charge corrections, 15 runs: 2 to 4 s each on 4 vCPUs, summing to 43 s.", "Our DFT code, r²SCAN single point, 3 runs (96 atoms, 1 k-point): from 18 s to 42 s (charged cell) on 4 vCPUs (Intel Xeon), summing to 1.7 min.", "Our DFT code, r²SCAN single point with band energies (12 atoms, 128 k-points, bands at 18 k-points): 12 s on 4 vCPUs (Intel Xeon).", "Its runs, timed or not, include those on the perfect crystal, and any on an element, but not those behind its hull of competing phases."]}}